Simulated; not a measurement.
{"formula": "LaRhSe", "space_group": "P3m1", "property": "orbital make-up of the electronic states", "method": {"name": "r²SCAN, with Löwdin's projections of the states", "program": "our DFT code", "known_error": "In our tests on 61 crystals, our DFT code and VASP agreed within 0.05 eV on a centre and 1 point on a share nine times in ten, but another choice of orbitals often changes a share by 10 to 60% of itself, and typically moves a centre by 0.1 eV, or by 0.3 for an early metal's d and 0.7 for a metal's p."}, "notes": ["Our DFT code projects the states on free atoms' orbitals, made orthogonal by Löwdin's method, and our own script averages over energy, so counts and shares are approximate.", "A shell's centre is the mean energy of the middle 80% of its filled states, over all its element's atoms, and its marks are the means around their 10% and 90% points. Its count includes its share of the bonds, so a formally empty shell has one too.", "Energies are from the Fermi level, and states are counted down to −12 eV, or −17 for La 5d and Se 4p. A shell may have gaps between its marks, so its centre is a mean and needn't be a level. Weight in a distant band can pull a mark far out, and the centre too.", "Densities of states are of both spins, and are converged to about 5%, except beside narrow peaks and in dips. Those at the Fermi level are averaged over about 0.1 eV, so beside a steep edge they take in its tail.", "The rest of the states lies in shells that aren't named, such as most elements' outer s, or in no orbital, as between the atoms. Most metals' empty p shells aren't projected on, so their neighbours' counts and shares take in part of that weight.", "The d shell of La is wide enough to take in part of the neighbours' states, so its weight in the filled states and at the Fermi level can be too high.", "The f shell of La is empty in the free atom, so its count is mixed in from other states, and its weight in the filled states and at the Fermi level depends much on the projection.", "These states are calculated without spin–orbit coupling, which would split Se 4p."], "values": {"filled_shells": {"La 5d": {"electrons_per_atom": 2.0, "centre_eV": -3.1, "lower_mark_eV": null, "upper_mark_eV": -0.9}, "La 4f": {"electrons_per_atom": 0.2, "centre_eV": -1.87, "lower_mark_eV": -4.8, "upper_mark_eV": -0.6}, "Rh 4d": {"electrons_per_atom": 8.4, "centre_eV": -2.12, "lower_mark_eV": -4.5, "upper_mark_eV": -1.1}, "Se 4p": {"electrons_per_atom": 4.3, "centre_eV": -4.79, "lower_mark_eV": -6.0, "upper_mark_eV": -1.5}}, "states_at_the_fermi_level_per_eV_per_atom": 0.1, "mean_states_per_eV_per_atom_in_ranges_from_the_fermi_level": {"−1.5 to 0 eV": 0.81, "−0.3 to 0 eV": 0.12, "0 to 0.3 eV": 0.21, "0 to 1.5 eV": 0.44}, "shares_at_the_fermi_level_percent": {"La 5d": 35, "Rh 4d": 21, "Se 4p": 17, "La 4f": 10, "the rest": 17}, "states_at_the_fermi_level_per_eV_per_atom_of_its_element": {"La 5d": 0.11, "La 4f": 0.031, "Rh 4d": 0.065, "Se 4p": 0.053}}, "structure": {"cell": {"a": 4.361, "c": 3.925}, "sites": [["La", "1a", 0, 0, 0], ["Rh", "1b", "1/3", "2/3", 0.4748], ["Se", "1c", "2/3", "1/3", 0.5085]], "relaxed_in": "r²SCAN", "starting_structure": "a calculated one from the Alexandria database"}, "ground_state": {"method": "r²SCAN", "program": "our DFT code", "energy_above_hull_meV_per_atom": 110, "magnetic_order": "none"}, "notes_on_the_results": {"notes": ["Part of La 5d lies far down, among the s bands, which pull its lower mark down to −8.3 eV, so that isn't given as a value.", "Within 1.5 eV of the Fermi level the density of states, per eV and atom and averaged over about 0.1 eV, is highest (1.91) at −1.30 eV. It stays above half of that from −2.63 to −0.93 eV, which reaches beyond those 1.5 eV. Unaveraged, it is under 0.002, as in a gap or a very light band, from about +1.42 to +1.62 eV."]}, "run_times": {"this_property": ["Our DFT code, r²SCAN single point with density of states (3 atoms, 900 k-points, 17×17×17 k-mesh for the density of states): 34 s on 4 vCPUs (AMD EPYC)."]}}